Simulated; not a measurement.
{"formula": "C12H24Ca2CoN6O24", "space_group": "P-1", "property": "refractive index and optical absorption", "method": {"name": "r²SCAN+U+rVV10 by independent particles, moved to HSE06's gap, without excitons, local fields, phonons or spin–orbit coupling", "program": "dft", "known_error": "We have no test on magnets, and in our tests on 54 other crystals with direct gaps over 1.2 eV, it missed the refractive index measured below the gap by 3% on average."}, "notes": ["In a magnet one shift for all transitions is crude, and those within an ion's own shell, which colour many such crystals, are missing. Local fields would lower the index and the absorption most for light polarised perpendicular to its chains.", "The onsets share the error of HSE06's gap. In our tests on 44 magnetic insulators of 3d metals, HSE06 missed the measured gap, mostly an edge of absorption, by 0.7 eV on average, and was usually too wide.", "Coordinates of k are in the reciprocal axes of the conventional cell.", "The remaining notes are on the crystal's structure and ground state.", "In our tests on oxides, the gap in r²SCAN with a U missed measured ones by 0.5 eV on average, and was about as often too wide as too narrow.", "r²SCAN+U+rVV10 can choose the wrong magnetic order, or give one to a crystal that really has none."], "caution": "The crystal's structure or ground state is in some doubt; see the notes after the results.", "structure": {"cell": {"a": 6.494, "b": 7.736, "c": 13.514, "alpha": 79.8, "beta": 84.63, "gamma": 76.86}, "sites": [["Ca", "2i", 0.1427, 0.3394, 0.4061], ["Co", "1a", 0, 0, 0], ["C", "2i", 0.0298, 0.9412, 0.2139], ["C", "2i", 0.1574, 0.1329, 0.802], ["C", "2i", 0.2208, 0.2438, 0.6156], ["C", "2i", 0.2684, 0.2221, 0.7244], ["C", "2i", 0.364, 0.1908, 0.916], ["C", "2i", 0.47, 0.2847, 0.8378], ["O", "2i", -0.0023, 0.4723, 0.1108], ["O", "2i", 0.0581, 0.6633, 0.7365], ["O", "2i", 0.0862, 0.9196, 0.3025], ["O", "2i", 0.1048, 0.3902, 0.5788], ["O", "2i", 0.1172, 0.0167, 0.1365], ["O", "2i", 0.1501, 0.8069, 0.5153], ["O", "2i", 0.1743, 0.502, 0.2337], ["O", "2i", 0.2032, 0.7481, 1.0036], ["O", "2i", 0.3082, 0.1231, 0.5644], ["O", "2i", 0.3627, 0.1037, 0.3308], ["O", "2i", 0.3951, 0.7188, 0.8255], ["O", "2i", 0.4555, 0.4395, 0.4052], ["N", "2i", 0.0386, 0.438, 0.2004], ["N", "2i", 0.2077, 0.1185, 0.8974], ["N", "2i", 0.4211, 0.3009, 0.7427], ["H", "2i", 0.1416, 0.6441, 0.0293], ["H", "2i", 0.1408, 0.8361, 0.4425], ["H", "2i", 0.1892, 0.9087, 0.536], ["H", "2i", 0.2743, 0.0268, 0.3113], ["H", "2i", 0.2766, 0.7308, 0.9373], ["H", "2i", 0.2853, 0.7006, 0.7864], ["H", "2i", 0.4008, 0.1787, 0.9939], ["H", "2i", 0.4187, 0.6166, 0.5581], ["H", "2i", 0.408, 0.65, 0.1478], ["H", "2i", 0.4902, 0.7772, 0.778], ["H", "2i", 0.4757, 0.0246, 0.3712], ["H", "2i", 0.4958, 0.5328, 0.3515]], "relaxed_in": "r²SCAN+U+rVV10 (U = 2.3 eV on Co)", "starting_structure": "a measured one from the Crystallography Open Database"}, "values": {"refractive_index_at_long_wavelengths": 1.66, "electronic_permittivity": 2.75, "refractive_index_at_589_nm": 1.69, "refractive_index_at_589_nm_by_polarisation": {"at 43° from b": 1.52, "at 33° from a": 1.75, "at 14° from c": 1.78}, "birefringence_at_long_wavelengths": 0.242, "birefringence_at_589_nm": 0.266, "abbe_number": 29, "onset_of_direct_absorption_at_1_per_μm_eV": 3.93, "onset_above_band_gap_eV": 0.33, "onset_of_direct_absorption_at_10_per_μm_eV": 3.98, "direct_absorption_at_589_nm_per_μm": 0, "efficiency_of_an_ideal_solar_cell_0.5_μm_thick_by_direct_absorption_percent": 0.2}, "ground_state": {"method": "r²SCAN+U+rVV10", "program": "dft", "energy_above_hull_meV_per_atom": 239, "magnetic_order": "ferromagnetic", "kind_of_order_is_decided_in_this_method": false}, "notes_on_the_results": {"notes": ["Every transition is moved up by 1.16 eV, which makes the least direct gap 3.60 eV, as in HSE06. That is also its band gap.", "The transition across r²SCAN+U+rVV10's least direct gap, at the zone-boundary point k = (0, 0.5, 0), is forbidden or nearly so: its Kane energy 2|p|²/m is under 0.01 eV. The first transition at that point whose mean Kane energy is 1 eV or more lies 1.22 eV higher.", "Direct absorption that is under 1 per μm, but can still matter in a thick piece, begins at the least direct gap of 3.60 eV.", "Some polarisation reaches 1 per μm at 3.62 eV, and each has done so by 4.05 eV. But they don't all reach it at once until 4.86 eV.", "Up to 11 eV, the mean ε₂, smoothed by 0.1 eV, has 5 peaks, of which the lowest in energy and the most prominent are 0.54 at 4.0 eV, 1.6 at 5.0 eV, 2.0 at 7.0 eV and 1.8 at 8.1 eV.", "The remaining notes are on the crystal's structure and ground state.", "Its volume ends 7% smaller than in the measured structure from which it began. The calculation leaves out thermal and zero-point expansion.", "The magnetic order is undecided, since the lowest states are too close to rank with confidence."]}, "run_times": {"this_property": ["HSE06 single point with band energies (69 atoms, 18 k-points, bands at 7 k-points, spin-polarised): 1.8 min on 32 vCPUs (AMD EPYC).", "r²SCAN+U+rVV10 single point with independent-particle optics (69 atoms, 80 k-points, 319 bands, k·p interpolation between the k-points, spin-polarised): 5.3 min on 16 vCPUs (AMD EPYC).", "r²SCAN+U+rVV10 single point with independent-particle optics (69 atoms, 80 k-points, 1 k-point for the optics, 103 empty bands, spin-polarised): 3.9 min on 16 vCPUs (AMD EPYC).", "Together these used 3.4 vCPU-hours."]}}